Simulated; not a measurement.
{"formula": "C5H5NO4S", "space_group": "P2_12_12_1", "property": "electric field gradients and quadrupole couplings", "method": {"name": "r²SCAN+rVV10", "program": "dft", "known_error": "In our tests on 74 crystals, 83 quadrupole couplings of various elements lay typically 10% from the measured ones, and within 25% four times in five, though small ones can be far off."}, "notes": ["The gradients are for atoms at rest. Vzz is the tensor's principal value of largest size. A coupling is the size of eQVzz/h, for the isotope's tabulated quadrupole moment Q (Stone, IAEA, INDC(NDS)-0833, 2021). A site's number counts its element's sites in the structure's order.", "Our tests had no ²H, and no ¹⁴N in a molecule. Where water or a CH₃, NH₃ or NH₄ group turns, a measured coupling is an average, and can be far smaller.", "The remaining notes are on the crystal's structure and ground state.", "In a crystal of molecules, the gap in r²SCAN+rVV10 was typically 35 to 45% narrower than by G₀W₀ in our tests."], "caution": "Some of these results are doubtful; see the notes after them.", "values": {"sites": {"C1": {"Vzz_1e21_V_per_m2": -3.51, "asymmetry": 0.75}, "C2": {"Vzz_1e21_V_per_m2": -1.28, "asymmetry": 0.5}, "C3": {"Vzz_1e21_V_per_m2": 2.04, "asymmetry": 0.36}, "C4": {"Vzz_1e21_V_per_m2": -3.33, "asymmetry": 0.77}, "C5": {"Vzz_1e21_V_per_m2": -3.48, "asymmetry": 0.84}, "H1": {"Vzz_1e21_V_per_m2": 2.58, "asymmetry": 0.15, "isotope": "2H", "quadrupole_coupling_size_MHz": 0.179, "highest_NQR_line_MHz": 0.141}, "H2": {"Vzz_1e21_V_per_m2": 2.8, "asymmetry": 0.07, "isotope": "2H", "quadrupole_coupling_size_MHz": 0.193, "highest_NQR_line_MHz": 0.149}, "H3": {"Vzz_1e21_V_per_m2": 2.87, "asymmetry": 0.08, "isotope": "2H", "quadrupole_coupling_size_MHz": 0.198, "highest_NQR_line_MHz": 0.152}, "H4": {"Vzz_1e21_V_per_m2": 2.26, "asymmetry": 0.17, "isotope": "2H", "quadrupole_coupling_size_MHz": 0.156, "highest_NQR_line_MHz": 0.124}, "H5": {"Vzz_1e21_V_per_m2": 2.62, "asymmetry": 0.07, "isotope": "2H", "quadrupole_coupling_size_MHz": 0.181, "highest_NQR_line_MHz": 0.139}, "O1": {"Vzz_1e21_V_per_m2": 11.7, "asymmetry": 0.15, "isotope": "17O", "quadrupole_coupling_size_MHz": 7.26, "highest_NQR_line_MHz": 2.17}, "O2": {"Vzz_1e21_V_per_m2": 13.6, "asymmetry": 0.22, "isotope": "17O", "quadrupole_coupling_size_MHz": 8.45, "highest_NQR_line_MHz": 2.51}, "O3": {"Vzz_1e21_V_per_m2": 12.1, "asymmetry": 0.04, "isotope": "17O", "quadrupole_coupling_size_MHz": 7.48, "highest_NQR_line_MHz": 2.24}, "O4": {"Vzz_1e21_V_per_m2": 12.5, "asymmetry": 0.23, "isotope": "17O", "quadrupole_coupling_size_MHz": 7.77, "highest_NQR_line_MHz": 2.31}, "N": {"Vzz_1e21_V_per_m2": 2.75, "asymmetry": 0.61, "Vzz_axis": "at 89° to the line to its nearest atom, an H", "isotope": "14N", "quadrupole_coupling_size_MHz": 1.36, "highest_NQR_line_MHz": 1.23}, "S": {"Vzz_1e21_V_per_m2": -1.82, "asymmetry": 0.33, "isotope": "33S", "quadrupole_coupling_size_MHz": 3.05, "highest_NQR_line_MHz": 1.55}}}, "structure": {"cell": {"a": 6.674, "b": 8.513, "c": 10.611}, "sites": [["C", "4a", 0.0003, 0.0918, 0.3869], ["C", "4a", 0.047, 0.6506, 0.2338], ["C", "4a", 0.1547, 0.5766, 0.0245], ["C", "4a", 0.1537, 0.3867, 0.5592], ["C", "4a", 0.2416, 0.6889, 0.2618], ["H", "4a", -0.0299, 0.2997, 0.7011], ["H", "4a", 0.0277, 0.3997, 0.4962], ["H", "4a", 0.1235, 0.5339, 0.9306], ["H", "4a", 0.2037, 0.014, 0.5008], ["H", "4a", 0.2127, 0.2636, 0.8522], ["O", "4a", 0.0471, 0.2405, 0.0419], ["O", "4a", 0.1873, 0.056, 0.4121], ["O", "4a", 0.2213, 0.7031, 0.7166], ["O", "4a", 0.2442, 0.0303, 0.1375], ["N", "4a", 0.1139, 0.332, 0.6755], ["S", "4a", 0.146, 0.1844, 0.1546]], "relaxed_in": "r²SCAN+rVV10", "starting_structure": "a measured one from the Crystallography Open Database"}, "ground_state": {"method": "r²SCAN+rVV10", "program": "dft", "energy_above_hull_meV_per_atom": 194, "magnetic_order": "none"}, "notes_on_the_results": {"notes": ["By Löwdin's projections, N's p orbital along the axis of Vzz holds 1.18 electrons, and the two across it 1.37 each on average. These counts move charge from anions to cations, so they compare only between sites with like neighbours, and to about 0.03 electron. In our tests an imbalance of under 0.2 electron followed the gradient poorly.", "Where the asymmetry is near 1, Vzz's sign and axis say little.", "The remaining notes are on the crystal's structure and ground state.", "Its volume ends 5% smaller than in the measured structure from which it began. The calculation leaves out thermal and zero-point expansion."]}, "run_times": {"this_property": ["r²SCAN+rVV10 single point with electric field gradients (64 atoms, 72 k-points): 29 s on 16 vCPUs (Intel Xeon).", "r²SCAN+rVV10 single point (64 atoms, 72 k-points): 47 s on 16 vCPUs (Intel Xeon).", "Together these used 20 vCPU-minutes."]}}